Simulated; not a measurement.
{"material": "amorphous Ca₂Sc₂O₅ on 4H-SiC", "family": "amorphous insulators on GaN and silicon carbide", "design": {"channel": "4H-SiC", "host": "Ca", "guest": "Sc", "share": 0.5, "nitrogen": 0}, "what": "one cell of amorphous Ca₂Sc₂O₅", "formula": "Ca24Sc24O60", "method": "Quenched from the melt with the learned potential PET-MAD, which also gave the vibrations, and relaxed with its cell in r²SCAN (our DFT code). The gap with vibrations is from one snapshot, so its difference from the gap at rest is noisy. A gap is at Γ. It passes over one filled level for every 20 anions, and up to as many empty ones that are spread over fewer than ten atoms. Our DFT code is version 0.2.0, and VASP is version 6.6.1, in our patched build r10. PET-MAD gives forces in two ways, as the gradient of its energy and by a quicker direct prediction, which needn't agree with it. This cell was quenched with the gradient, and the glasses in the method's own check against measurements with the direct forces. The optical permittivity is from r²SCAN in VASP.", "check_against_measurements": {"summary": "Barriers for holes were compared with 18 photoemission values from three groups, mostly of simple oxides on GaN. A change of insulator within one group's values was 0.63 eV off, against 1.03 eV for predicting no change, but among the metal oxides alone it was hardly better than predicting no change. Barriers for electrons failed the same check (1.6 eV off, no better than no change), and oxynitrides, the interface's own dipole and the other properties are unchecked.", "properties": {"barrier for holes": {"bar": "missed, with an error in a change of 0.63 eV, where 0.5 was allowed and predicting no change gives 1.03", "least_change_taken_as_resolved": "0.65 eV"}}, "failed": {"barrier for electrons": "an error in a change of 1.63 eV, against a bar of 0.50 and 1.60 for predicting no change"}}, "known_limit": "Against 12 measured cases on GaN and SiC, ten of this method's conduction edges were within about 0.8 eV, as often high as low. MgO's was about 3 eV too low, and that of an oxide of Al and Ti 1.5 eV too high. So a change in the barrier for electrons between insulators was no better than predicting none.", "caveats": ["By our own rule, a cell is partly crystallised if its cations' strongest Bragg peak is over half a perfect crystal's. Glassy ones have 0.15 to 0.4 of it, and some lie between.", "The hybrid's gaps of these glasses can miss those of real films by about 2 eV either way. Silica's is 9.9 eV against a measured 8.9 (Afanas'ev and Stesmans, 2000), and MgO's barriers on GaN are 2.3 eV for holes and 0.1 for electrons, against a measured 1.2 and 2.8 (Supardan and colleagues, 2019)."], "quench_ps": 14.1, "partly_crystallised": false, "density_g_cm3": 3.19, "optical_permittivity_zz": 3.541, "gap_ev": {"r2scan": 4.194, "hse06": 5.166, "dielectric_dependent_pbe0": 6.187, "dielectric_dependent_pbe0_with_vibrations": 5.951}, "cations": {"Ca": {"anions_around": 5.458, "median_bond_angstrom": 2.351}, "Sc": {"anions_around": 5.167, "median_bond_angstrom": 2.062}}, "largest_force_left_ev_angstrom": 0.046, "structure_from_learned_potential": {"lattice_angstrom": [[11.621, 0.0, 0.0], [0.0, 11.621, 0.0], [0.0, 0.0, 11.621]], "sites_fractional": [["Sc", 0.4457, 0.2452, 0.3544], ["O", 0.1835, 0.8506, 0.3406], ["O", 0.8243, 0.1279, 0.5052], ["Sc", 0.2268, 0.4271, 0.4016], ["Ca", 0.1986, 0.0818, 0.9082], ["Sc", 0.6999, 0.5644, 0.6303], ["O", 0.9513, 0.3026, 0.6916], ["Ca", 0.2328, 0.2465, 0.1482], ["Ca", 0.36, 0.4889, 0.1135], ["O", 0.1471, 0.0748, 0.0942], ["Ca", 0.6654, 0.1024, 0.3929], ["O", 0.7584, 0.4264, 0.1679], ["Sc", 0.9795, 0.078, 0.1325], ["Ca", 0.6483, 0.7732, 0.8707], ["Ca", 0.2201, 0.8069, 0.5283], ["Ca", 0.2003, 0.6743, 0.2613], ["Sc", 0.378, 0.8737, 0.7826], ["Sc", 0.0548, 0.8817, 0.8011], ["Ca", 0.6558, 0.4225, 0.9056], ["O", 0.7913, 0.1327, 0.775], ["O", 0.6412, 0.5807, 0.7915], ["O", 0.5817, 0.0259, 0.2358], ["O", 0.55, 0.8587, 0.7], ["Sc", 0.3726, 0.275, 0.8278], ["O", 0.1145, 0.2699, 0.8493], ["O", 0.8826, 0.1388, 0.992], ["Ca", 0.503, 0.3457, 0.6033], ["O", 0.8446, 0.5803, 0.4358], ["O", 0.6469, 0.2482, 0.0381], ["O", 0.4963, 0.558, 0.5876], ["O", 0.1688, 0.4207, 0.0854], ["O", 0.3387, 0.7187, 0.6871], ["O", 0.4139, 0.7297, 0.4278], ["O", 0.4438, 0.0461, 0.7883], ["Sc", 0.8994, 0.7594, 0.0754], ["O", 0.042, 0.7114, 0.1498], ["Sc", 0.4925, 0.0193, 0.615], ["O", 0.3973, 0.3818, 0.4431], ["O", 0.0394, 0.0308, 0.2908], ["Ca", 0.7206, 0.8895, 0.5959], ["O", 0.0154, 0.0456, 0.8224], ["Sc", 0.4888, 0.7397, 0.5807], ["O", 0.3166, 0.4468, 0.8499], ["Sc", 0.6702, 0.6153, 0.1404], ["Ca", 0.6926, 0.9113, 0.1358], ["Sc", 0.8187, 0.2854, 0.0734], ["O", 0.7885, 0.7392, 0.2245], ["Sc", 0.9404, 0.7522, 0.603], ["O", 0.9765, 0.778, 0.9163], ["Ca", 0.4461, 0.5887, 0.8012], ["O", 0.0782, 0.6595, 0.5603], ["O", 0.452, 0.7685, 0.8992], ["Ca", 0.9777, 0.8499, 0.3072], ["O", 0.3467, 0.946, 0.5828], ["O", 0.2177, 0.8825, 0.8643], ["Sc", 0.1271, 0.2848, 0.6609], ["O", 0.9114, 0.3578, 0.4543], ["O", 0.3284, 0.5349, 0.3007], ["O", 0.6948, 0.3959, 0.5762], ["O", 0.4229, 0.2993, 0.1868], ["O", 0.6121, 0.2833, 0.3233], ["O", 0.2986, 0.2448, 0.6751], ["Ca", 0.0201, 0.4262, 0.2139], ["O", 0.5682, 0.7565, 0.1275], ["O", 0.6881, 0.9545, 0.9407], ["O", 0.8614, 0.8264, 0.4667], ["Sc", 0.4634, 0.561, 0.4032], ["O", 0.3403, 0.1967, 0.9758], ["Ca", 0.1956, 0.5765, 0.6878], ["Ca", 0.4563, 0.9109, 0.3372], ["Ca", 0.8978, 0.5794, 0.8597], ["Sc", 0.2105, 0.9894, 0.242], ["O", 0.8918, 0.9273, 0.1214], ["O", 0.86, 0.3733, 0.9276], ["Ca", 0.2776, 0.1175, 0.5183], ["Sc", 0.4155, 0.7871, 0.066], ["O", 0.3004, 0.6686, 0.0881], ["Ca", 0.9567, 0.0413, 0.6224], ["O", 0.3266, 0.1015, 0.3148], ["Ca", 0.6104, 0.1313, 0.8682], ["O", 0.0904, 0.532, 0.3546], ["O", 0.5524, 0.4962, 0.0639], ["O", 0.068, 0.8758, 0.6319], ["Ca", 0.451, 0.1001, 0.1171], ["Sc", 0.9946, 0.5137, 0.4943], ["O", 0.9373, 0.2419, 0.1932], ["Ca", 0.7454, 0.424, 0.3692], ["O", 0.1486, 0.4297, 0.5668], ["O", 0.1572, 0.3038, 0.3164], ["Sc", 0.839, 0.9987, 0.8742], ["O", 0.8601, 0.8825, 0.7319], ["O", 0.8653, 0.6086, 0.6736], ["Sc", 0.7474, 0.7025, 0.3891], ["O", 0.0946, 0.5636, 0.8559], ["Sc", 0.9346, 0.2319, 0.8462], ["O", 0.5364, 0.3075, 0.7988], ["O", 0.6614, 0.7113, 0.5437], ["O", 0.6171, 0.5765, 0.3203], ["Ca", 0.1492, 0.7119, 0.9816], ["Sc", 0.59, 0.3527, 0.1605], ["Ca", 0.0023, 0.1977, 0.3845], ["O", 0.0972, 0.1566, 0.5548], ["O", 0.4885, 0.164, 0.511], ["O", 0.3545, 0.9257, 0.1492], ["Sc", 0.1596, 0.4209, 0.9185], ["O", 0.7726, 0.6569, 0.0006], ["O", 0.5837, 0.9483, 0.4812], ["Sc", 0.8245, 0.2811, 0.5837]]}, "structure_after_r2scan": {"lattice_angstrom": [[11.471, -0.383, 0.051], [-0.383, 11.622, 0.147], [0.051, 0.147, 11.732]], "sites_fractional": [["Sc", 0.4434, 0.2426, 0.3538], ["O", 0.1912, 0.8466, 0.3444], ["O", 0.8153, 0.1126, 0.5179], ["Sc", 0.2272, 0.4183, 0.3943], ["Ca", 0.1964, 0.0752, 0.9083], ["Sc", 0.6913, 0.5598, 0.6371], ["O", 0.9576, 0.3321, 0.6802], ["Ca", 0.2369, 0.2434, 0.1515], ["Ca", 0.3624, 0.4913, 0.1101], ["O", 0.1483, 0.0762, 0.0926], ["Ca", 0.6646, 0.1052, 0.389], ["O", 0.7773, 0.417, 0.1767], ["Sc", 0.979, 0.0769, 0.1255], ["Ca", 0.6613, 0.7934, 0.8498], ["Ca", 0.2181, 0.8032, 0.5313], ["Ca", 0.2056, 0.6712, 0.2601], ["Sc", 0.3763, 0.8732, 0.7771], ["Sc", 0.0426, 0.8724, 0.8009], ["Ca", 0.6498, 0.4333, 0.9138], ["O", 0.7965, 0.1602, 0.7675], ["O", 0.6344, 0.587, 0.7948], ["O", 0.5908, 0.0298, 0.231], ["O", 0.5509, 0.8562, 0.69], ["Sc", 0.3691, 0.288, 0.8363], ["O", 0.1158, 0.2789, 0.8429], ["O", 0.8963, 0.1596, 0.9837], ["Ca", 0.4957, 0.3395, 0.6045], ["O", 0.8581, 0.5897, 0.4513], ["O", 0.6414, 0.2535, 0.0434], ["O", 0.497, 0.5513, 0.5859], ["O", 0.162, 0.4116, 0.0918], ["O", 0.3387, 0.7132, 0.6853], ["O", 0.4149, 0.7206, 0.4272], ["O", 0.4542, 0.0399, 0.7766], ["Sc", 0.9033, 0.7669, 0.0711], ["O", 0.0501, 0.7334, 0.1501], ["Sc", 0.4951, 0.0133, 0.6071], ["O", 0.3957, 0.3762, 0.44], ["O", 0.0304, 0.0149, 0.2802], ["Ca", 0.7268, 0.8966, 0.5845], ["O", 0.0181, 0.0377, 0.8201], ["Sc", 0.4916, 0.7336, 0.5772], ["O", 0.3256, 0.4509, 0.8805], ["Sc", 0.662, 0.636, 0.1468], ["Ca", 0.6956, 0.9205, 0.1289], ["Sc", 0.8158, 0.2827, 0.074], ["O", 0.7964, 0.7547, 0.2269], ["Sc", 0.9369, 0.7244, 0.5836], ["O", 0.9796, 0.7573, 0.9156], ["Ca", 0.4436, 0.599, 0.8094], ["O", 0.0813, 0.6462, 0.5549], ["O", 0.4556, 0.7751, 0.8984], ["Ca", 0.9887, 0.8313, 0.3136], ["O", 0.3369, 0.9456, 0.5936], ["O", 0.2132, 0.8794, 0.8585], ["Sc", 0.1306, 0.2839, 0.6596], ["O", 0.907, 0.3447, 0.4456], ["O", 0.3322, 0.5316, 0.2951], ["O", 0.698, 0.3897, 0.5812], ["O", 0.4263, 0.3019, 0.188], ["O", 0.6132, 0.2848, 0.3269], ["O", 0.3031, 0.2527, 0.6797], ["Ca", 0.0106, 0.4031, 0.2232], ["O", 0.5577, 0.7689, 0.1533], ["O", 0.6745, 0.9751, 0.9427], ["O", 0.8644, 0.8291, 0.4643], ["Sc", 0.4646, 0.5556, 0.4028], ["O", 0.3475, 0.1905, 0.9737], ["Ca", 0.1916, 0.5721, 0.6865], ["Ca", 0.4647, 0.894, 0.3209], ["Ca", 0.8975, 0.5826, 0.8677], ["Sc", 0.2119, 0.985, 0.2375], ["O", 0.8859, 0.9382, 0.0593], ["O", 0.8544, 0.3862, 0.9279], ["Ca", 0.2758, 0.1144, 0.5243], ["Sc", 0.4184, 0.7968, 0.0621], ["O", 0.3035, 0.6699, 0.0879], ["Ca", 0.9532, 0.0304, 0.6312], ["O", 0.3218, 0.1017, 0.314], ["Ca", 0.6065, 0.1402, 0.858], ["O", 0.0911, 0.521, 0.3493], ["O", 0.5596, 0.5039, 0.076], ["O", 0.0513, 0.8585, 0.634], ["Ca", 0.466, 0.1107, 0.1121], ["Sc", 0.0016, 0.493, 0.4923], ["O", 0.9197, 0.2194, 0.2002], ["Ca", 0.7484, 0.4252, 0.3782], ["O", 0.1594, 0.4266, 0.5591], ["O", 0.1501, 0.2908, 0.3167], ["Sc", 0.8394, 0.0138, 0.8873], ["O", 0.8307, 0.896, 0.7561], ["O", 0.8553, 0.6126, 0.6888], ["Sc", 0.7521, 0.702, 0.3923], ["O", 0.0997, 0.5622, 0.8583], ["Sc", 0.9284, 0.2614, 0.8398], ["O", 0.5351, 0.3173, 0.8018], ["O", 0.667, 0.7094, 0.5446], ["O", 0.6259, 0.5748, 0.3234], ["Ca", 0.1551, 0.7144, 0.979], ["Sc", 0.599, 0.3603, 0.1682], ["Ca", 0.9913, 0.1768, 0.3865], ["O", 0.093, 0.1532, 0.5591], ["O", 0.4861, 0.1605, 0.5091], ["O", 0.3546, 0.93, 0.1434], ["Sc", 0.1576, 0.4233, 0.9267], ["O", 0.7632, 0.6709, 0.0069], ["O", 0.579, 0.9411, 0.4731], ["Sc", 0.8197, 0.2701, 0.5948]]}, "run_times": ["r²SCAN and HSE06 on the channel's crystal in our DFT code (8 atoms): 8 s on 16 vCPUs (Intel Xeon).", "melt and quench of the insulator on the channel with PET-MAD, 10 runs (279 atoms): 762 to 2,380 s each on 16 vCPUs (AMD EPYC, Intel Xeon).", "r²SCAN relaxation of the stack in our DFT code, 10 runs (375 atoms): 216 to 611 s each on 16 vCPUs (AMD EPYC, Intel Xeon).", "melt, quench and vibrations of the glass with PET-MAD, on its energy's gradient, 6 runs (108 atoms): 1,648 to 3,803 s each on 4 vCPUs (AMD EPYC, Intel Xeon).", "r²SCAN relaxation of the glass in our DFT code, 6 runs (108 atoms): 116 to 347 s each on 16 vCPUs (AMD EPYC, Intel Xeon).", "levels of the glass in our DFT code, once with HSE06 and twice with dielectric-dependent PBE0, 6 runs (108 atoms): 269 to 684 s each on 16 vCPUs (AMD EPYC, Intel Xeon)."]}